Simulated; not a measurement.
{"formula": "RbH", "space_group": "Fm-3m", "property": "point defect", "of": {"defect": "interstitial Rb"}, "method": {"name": "r²SCAN+rVV10 supercell at one k-point, searched from several starting structures in PBEsol, corrected for its size, and set against HSE06's band edges", "program": "VASP 6.6.1, with our DFT code for the band edges and the permittivity, and pydefect 0.10.1 for the correction"}, "notes": ["Charges from +1 to −1 were calculated, in a supercell of 54 atoms whose images lie 12.6 Å apart. There, at one mean-value k-point, away from Γ, VASP relaxed four defect structures with PBEsol, and then, with r²SCAN+rVV10, the best at each charge that the defect held. A relaxation stops, often at its first step in the second functional, once it is predicted to gain under 4 meV more in the first or 8 meV in the second, and that gain is counted. One that runs out of steps may have up to 50 meV left. The size correction (after Kumagai and Oba) uses a static permittivity of 7.2.", "The remaining notes are on the crystal's structure and ground state.", "The gap in r²SCAN+rVV10 is typically 20 to 30% too narrow, by our tests."], "caution": "Some of these results are doubtful; see the notes after them.", "structure": {"cell": {"a": 5.948}, "sites": [["Rb", "4a", 0, 0, 0], ["H", "4b", 0.5, 0.5, 0.5]], "relaxed_in": "r²SCAN+rVV10", "starting_structure": "a measured one, of the deuterated compound, from the Crystallography Open Database"}, "values": {"host_band_gap_eV": 3.9, "stable_charges": [1, 0], "transition_levels": [{"charges": "+1/0", "above_valence_band_eV": 3.77, "below_conduction_band_eV": 0.13, "kind": "shallow donor"}], "formation_energy_with_fermi_level_at_valence_band_top_eV": {"+1": -0.71, "0": 3.06}, "formation_energy_with_fermi_level_in_mid_gap_eV": 1.24, "growth_for_these_energies": {"chemical_potentials_from_elements_at_0_K_eV": {"Rb": 0.0}, "in_equilibrium_with": ["elemental Rb"]}}, "ground_state": {"method": "r²SCAN+rVV10", "program": "our DFT code", "energy_above_hull_meV_per_atom": 0, "magnetic_order": "none"}, "notes_on_the_results": {"notes": ["Aligned by the mean electrostatic potential, HSE06's valence-band top lies 0.43 eV below r²SCAN+rVV10's, and its conduction-band bottom 0.26 eV above r²SCAN+rVV10's, whose gap is 3.22 eV with the supercell's settings. Unless it is said below, a deep level stays put while those edges move, so its depth changes by that edge's shift.", "The level (+1/0) is shallow: no deeper state of its electron was found by a search that began in PBEsol, and a hydrogen-like model with a calculated band mass of 0.48 free-electron masses binds it by roughly 0.13 eV.", "At a charge of +1, it has 4 H at 2.62 Å and 3 Rb at 3.18 Å.", "By these energies the crystal can't form from H₂ at 1000 K and 1 bar (−0.71 eV for H), so the growth that needs the least of that gas is taken, whether or not it is the best.", "With the Fermi level less than 0.71 eV above the valence-band top its energy is below zero, so it would form until it had pushed the Fermi level back.", "Only the nearest neighbours are listed, so longer bonds may be left out. HSE06 often makes so wide a gap too narrow, by a few tenths of an eV or, in the widest, by over 2 eV, so levels may lie further from one edge or both than is given, and one just inside the true gap may be missed. The edges' error also passes into the formation energies of charged states, and of those with a shallow or localised carrier.", "The remaining notes are on the crystal's structure and ground state.", "Learned potentials relaxed some other structures of this formula and put them higher, and DFT didn't calculate them, so one may still be lower."], "on_the_method": {"known_error": "This sort of defect wasn't checked systematically, but donors' levels deeper than 0.1 eV were 0.4 eV from measured ones on average, and anion vacancies' 0.6 eV; formation energies were 0.5 eV off for Schottky and Frenkel pairs, nearly all in halides, and a like calculation of neutral oxygen vacancies was 0.8 eV off."}}, "run_times": {"this_property": ["Our DFT code, r²SCAN single point, 2 runs (2 atoms): 3 s (6×6×6 k-mesh) and 4 s (9×9×9 k-mesh) on 4 vCPUs (AMD EPYC).", "Our DFT code, r²SCAN single point with band energies, 2 runs (2 atoms, 6×6×6 k-mesh): 4 s (bands at 47 k-points) and 4 s (bands at 3 k-points) on 4 vCPUs.", "Our DFT code, HSE06 single point with band energies (2 atoms, 5×5×5 k-mesh, bands at 1 k-point): 5 s on 16 vCPUs (AMD EPYC).", "Our DFT code, r²SCAN single point with band energies (2 atoms, 7×7×7 k-mesh, bands at 4 k-points): 4 s on 4 vCPUs (AMD EPYC).", "Our DFT code, r²SCAN DFPT Γ-point phonons, permittivity and Born charges with their ground state (2 atoms, 6×6×6 k-mesh, further k-points of its own for the field's response): 8 s on 4 vCPUs (AMD EPYC).", "pydefect, finite-size charge corrections, 4 runs: 2 to 3 s each on 4 vCPUs (AMD EPYC), summing to 10 s.", "Its runs, timed or not, include those on the perfect crystal, and any on an element, but not those behind its hull of competing phases."]}}